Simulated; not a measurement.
{"formula": "Sc5SeS5", "space_group": "C2/m", "property": "vacancy", "of": {"defect": "S vacancy", "site": ["S", "4i", 0.1654, 0, 0.3316], "charge": 0}, "method": {"name": "r²SCAN supercell, relaxed in a fixed cell", "program": "dft", "known_error": "In 25 pure metals the vacancy's energy was 0.3 eV from the measured one on average and up to 1.1 eV off; no alloy or metallic compound was checked, and of magnetic compounds only two oxides, whose O vacancies were 0.3 and 0.9 eV too high."}, "notes": ["It is in a supercell of 66 atoms that repeats every 11.1 Å.", "In the compound the chemical potential of S is at most its element's, and wherever it is lower, the vacancy costs less by as much.", "An element's sites are numbered in the order in which the structure lists them."], "structure": {"cell": {"a": 11.686, "b": 5.246, "c": 7.414, "beta": 108.2}, "sites": [["Sc", "2a", 0, 0, 0], ["Sc", "4i", 0.3315, 0, 0.6529], ["Sc", "4i", 0.3368, 0, 0.1813], ["Se", "2b", 0, 0.5, 0], ["S", "2d", 0, 0.5, 0.5], ["S", "4i", 0.1654, 0, 0.3316], ["S", "4i", 0.1722, 0, 0.8412]], "relaxed_in": "r²SCAN", "starting_structure": "a calculated one from the Alexandria database"}, "values": {"formation_energy_with_its_atom_put_in_its_element_eV": 4.54, "the_same_with_no_atom_moved_eV": 4.66, "element_as": "orthorhombic S₈ (space group Fddd)", "change_of_net_moment_muB": 0.0}, "ground_state": {"method": "r²SCAN", "program": "dft", "energy_above_hull_meV_per_atom": 42, "magnetic_order": "none"}, "notes_on_the_results": {"notes": ["Of the sites that DFT relaxed, the cheapest is S2.", "Relaxing moves the nearest atoms: 5 Sc by between 0.07 Å inwards and 0.13 Å outwards.", "A learned potential (PET-OMat) gave DFT its first guesses, and found no other low minimum by pushing the atoms around this vacancy. Also relaxed: S3, 0.12 eV higher (its largest move is Sc's 0.13 Å); S1, 0.37 eV higher (its largest move is Sc's 0.18 Å). Part of that comparison is only on the relaxation's coarser k-points."]}, "run_times": {"this_property": ["The learned potential PET-OMat, relaxations of a supercell with a vacancy (65 atoms, 3 defect positions): 48 s on 16 vCPUs (AMD EPYC).", "r²SCAN relaxation in a fixed cell, 4 runs (12 k-points): from 31 s (65 atoms, 4 steps) to 43 s (66 atoms, 4 steps) on 16 vCPUs (AMD EPYC), summing to 2.6 min.", "r²SCAN single point, 12 runs: from 21 s (65 atoms, 12 k-points) to 2.5 min (65 atoms, 120 k-points) on 16 vCPUs (AMD EPYC), summing to 13 min.", "r²SCAN single point (11 atoms, 72 k-points): 10 s on 4 vCPUs (AMD EPYC).", "Together these used 4.3 vCPU-hours.", "Its runs, timed or not, include those on the perfect crystal, but not any shared ones behind its element's energy."]}}